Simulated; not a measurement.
{"material": "Ni₃Al₄ with Fe on 10 of 24 Ni sites and Bi on 3 of 32 Al sites", "family": "alloyed compounds of solder joints and wire bonds", "design": {"compound": "Ni3Al4", "pad_additive": "Fe", "pad_percent": 40, "solder_additive": "Bi", "solder_percent": 10}, "formula": "Ni14Fe10Al29Bi3", "started_from": "a structure of the plain compound from a list of calculated crystals, which a learned potential may have relaxed", "space_group_of_that_start": "Ia-3d", "method": "r²SCAN, at 0 K, with the cell and atoms relaxed and without spin–orbit coupling", "check_against_measurements": {"summary": "For plain compounds the change of volume passed its check against diffraction, where differences between two missed by 1.6 percentage points (root mean square, 106 crystals), or 2.1 for those of Fe and Co (19). So did an additive's effect on it in alloys without Fe or Co, missing by 0.8 in 10 series. The heat was compared with calorimetry on 52 crystals, and on 11 additions, whose effects it missed by 3.7 kJ for each mole of atoms, against a bar of 2.5, and the energy above rivals is unchecked.", "properties": {"change of volume": {"bar": "missed, with an error in an additive's effect of 1.01 percentage points in alloys with Fe or Co, the only ones that missed, against a bar of 1 and 1.7 for predicting no change", "least_change_taken_as_resolved": "2.2 percentage points"}, "heat of reaction": {"bar": "missed, with an error in a change of 11 kJ for each mole of atoms, against a bar of 8 and 27 for predicting no change", "least_change_taken_as_resolved": "11.1 kJ/mol of atoms"}}}, "caution": "Some of these results are doubtful; see the notes after them.", "volume_change_on_forming_from_the_solid_elements_percent": -7.68, "heat_of_formation_kJ_per_mole_of_atoms": -31.22, "energy_above_its_rivals_kJ_per_mole_of_atoms": 12.43, "rivals_lowest_mixture_by_shares_of_the_atoms": {"Bi": 0.054, "Fe3Al": 0.2, "Fe4Al13": 0.121, "Ni2Al3": 0.625}, "largest_move_of_an_atom_on_relaxing_angstrom": 0.29, "largest_strain_of_the_cells_shape_percent": 1.0, "passes_the_test_of_stability": false, "test_of_stability": "On relaxing, no atom moves by over 0.6 Å and the cell's shape strains by at most 12%. The crystal also lies at most 5 kJ for each mole of atoms above its rivals, or, if the compound without additives already lies above its own rivals, at most 5 kJ more than that.", "volume_cubic_angstrom_per_atom": 13.797, "density_g_per_cm3": 5.995, "structure_before_relaxing": {"cell_angstrom": [[9.9396, 0.0, 0.0], [-3.3132, 9.3711, 0.0], [-3.3132, -4.6856, 8.1156]], "symbols": ["Al", "Al", "Al", "Al", "Al", "Al", "Al", "Al", "Al", "Al", "Al", "Al", "Al", "Al", "Al", "Al", "Al", "Al", "Al", "Al", "Al", "Al", "Al", "Al", "Al", "Al", "Al", "Al", "Bi", "Bi", "Bi", "Al", "Fe", "Ni", "Ni", "Fe", "Ni", "Ni", "Fe", "Ni", "Fe", "Fe", "Ni", "Ni", "Fe", "Ni", "Ni", "Fe", "Ni", "Ni", "Fe", "Ni", "Fe", "Fe", "Ni", "Ni"], "fractional_positions": [[0.0, 0.0, 0.0], [-0.0, 0.0, 0.5], [0.5, 0.0, 0.0], [-0.0, 0.5, 0.0], [0.5, 0.0, 0.5], [0.5, 0.5, 0.0], [-0.0, 0.5, 0.5], [0.5, 0.5, 0.5], [0.00859, 0.25, 0.25859], [0.00859, 0.25859, 0.75], [0.49141, 0.24141, 0.25], [0.25, 0.49141, 0.24141], [0.75, 0.00859, 0.25859], [0.25859, 0.75, 0.00859], [0.75, 0.24141, 0.49141], [0.24141, 0.49141, 0.75], [0.25, 0.25859, 0.00859], [0.25859, 0.00859, 0.25], [0.49141, 0.75, 0.24141], [0.24141, 0.25, 0.49141], [0.99141, 0.75, 0.74141], [0.99141, 0.74141, 0.25], [0.50859, 0.75859, 0.75], [0.75, 0.50859, 0.75859], [0.25, 0.99141, 0.74141], [0.74141, 0.25, 0.99141], [0.25, 0.75859, 0.50859], [0.75859, 0.50859, 0.25], [0.75, 0.74141, 0.99141], [0.74141, 0.99141, 0.75], [0.50859, 0.25, 0.75859], [0.75859, 0.75, 0.50859], [0.75628, 0.25, 0.74372], [0.49372, 0.74372, 0.48743], [0.00628, 0.49372, 0.25], [0.25, 0.00628, 0.49372], [0.01257, 0.75628, 0.00628], [0.00628, 0.01257, 0.75628], [0.74372, 0.48743, 0.49372], [0.48743, 0.49372, 0.74372], [0.75628, 0.00628, 0.01257], [0.74372, 0.75628, 0.25], [0.25, 0.74372, 0.75628], [0.49372, 0.25, 0.00628], [0.24372, 0.75, 0.25628], [0.50628, 0.25628, 0.51257], [0.99372, 0.50628, 0.75], [0.75, 0.99372, 0.50628], [0.98743, 0.24372, 0.99372], [0.99372, 0.98744, 0.24372], [0.25628, 0.51257, 0.50628], [0.51257, 0.50628, 0.25628], [0.24372, 0.99372, 0.98743], [0.25628, 0.24372, 0.75], [0.75, 0.25628, 0.24372], [0.50628, 0.75, 0.99372]]}, "structure_after_relaxing": {"cell_angstrom": [[10.0248, 0.0639, 0.028], [-3.2814, 9.3868, -0.0507], [-3.3489, -4.7611, 8.2041]], "symbols": ["Al", "Al", "Al", "Al", "Al", "Al", "Al", "Al", "Al", "Al", "Al", "Al", "Al", "Al", "Al", "Al", "Al", "Al", "Al", "Al", "Al", "Al", "Al", "Al", "Al", "Al", "Al", "Al", "Bi", "Bi", "Bi", "Al", "Fe", "Ni", "Ni", "Fe", "Ni", "Ni", "Fe", "Ni", "Fe", "Fe", "Ni", "Ni", "Fe", "Ni", "Ni", "Fe", "Ni", "Ni", "Fe", "Ni", "Fe", "Fe", "Ni", "Ni"], "fractional_positions": [[0.02488, 0.02216, 0.02172], [0.0069, 0.0047, 0.50238], [0.49861, 0.00266, 0.00277], [0.00524, 0.50237, 0.00171], [0.50002, -0.00162, 0.4707], [0.47527, 0.49981, 0.00496], [-0.0003, 0.50494, 0.50102], [0.49981, 0.50051, 0.49709], [0.00593, 0.2537, 0.26078], [0.02761, 0.26866, 0.75995], [0.49025, 0.24263, 0.24909], [0.24649, 0.4865, 0.24245], [0.74735, 0.01516, 0.25943], [0.25896, 0.75502, 0.01121], [0.7583, 0.25005, 0.49258], [0.24113, 0.49167, 0.74604], [0.25001, 0.25622, 0.00917], [0.25908, 0.01161, 0.24269], [0.47751, 0.74328, 0.23746], [0.23816, 0.24825, 0.47755], [0.99022, 0.74901, 0.74412], [0.98828, 0.74243, 0.26358], [0.48295, 0.74529, 0.7496], [0.75743, 0.49846, 0.73648], [0.23562, 0.98037, 0.73652], [0.76412, 0.26212, 1.01856], [0.25044, 0.75625, 0.51179], [0.75444, 0.50944, 0.25269], [0.74699, 0.7262, 0.98358], [0.73287, 0.97497, 0.749], [0.52291, 0.24414, 0.76545], [0.76546, 0.74074, 0.50263], [0.77232, 0.24528, 0.73484], [0.47944, 0.73238, 0.47434], [0.00855, 0.49963, 0.25444], [0.25059, -0.00182, 0.48253], [0.02188, 0.75589, 0.00653], [0.00915, 0.01165, 0.75545], [0.74375, 0.48805, 0.49063], [0.47264, 0.48096, 0.72789], [0.75593, 0.00794, 0.02052], [0.73713, 0.76584, 0.25994], [0.24561, 0.74363, 0.75808], [0.49555, 0.25493, 0.01866], [0.23603, 0.75789, 0.26644], [0.50452, 0.25609, 0.50066], [1.0021, 0.5089, 0.75188], [0.75321, 0.99088, 0.49873], [0.9977, 0.25363, 1.001], [0.99911, 0.99383, 0.24953], [0.25202, 0.50902, 0.50266], [0.50979, 0.50755, 0.25688], [0.24388, 0.995, 0.98593], [0.25925, 0.24218, 0.74955], [0.74944, 0.26017, 0.24788], [0.49748, 0.7528, 1.00027]]}, "additives_sites": "One ordered arrangement, the lowest that the learned potential PET-MAD found on relaxing candidates. It also gave the starting volume.", "moments_from_a_parallel_start_bohr_magnetons": [-0.03, -0.05, -0.03, -0.04, -0.05, -0.04, -0.03, -0.03, -0.03, -0.05, -0.03, -0.03, -0.05, -0.03, -0.04, -0.03, -0.03, -0.04, -0.04, -0.04, -0.03, -0.04, -0.03, -0.04, -0.04, -0.03, -0.03, -0.03, -0.04, -0.02, -0.03, -0.04, 1.77, -0.05, -0.11, 2.07, -0.14, -0.11, 1.3, -0.11, 1.64, 1.87, -0.07, -0.09, 1.88, -0.08, -0.12, 2.18, -0.1, -0.08, 1.56, -0.12, 1.4, 1.77, -0.07, -0.09], "notes_on_the_results": {"warnings": "The compound is in the lowest of the ordered structures that were tried, which isn't always the one that is known, and it may form only when hot or under pressure. Most measured compounds of Cu, Ni, Fe and Co give out more heat than is calculated, so a positive heat needn't mean that one doesn't form. The rivals are the elements and a list of binary compounds, calculated in the same way, with no solid solutions or ternary compounds. Phonons aren't tested. A second relaxation, from small moments on Fe, didn't settle, so a lower state of that kind isn't ruled out."}, "run_times": ["search of arrangements with the learned potential PET-MAD (56 atoms): 527 s on 16 vCPUs (AMD EPYC).", "r²SCAN relaxation of the cell, 11 runs (56 atoms): 3,153 to 8,659 s each on 60 vCPUs (AMD EPYC, Intel Xeon)."]}